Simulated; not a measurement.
{"formula": "PbZrBr6", "space_group": "C2/m", "property": "orbital make-up of the electronic states", "method": {"name": "r²SCAN+rVV10, with Löwdin's projections of the states", "program": "our DFT code", "known_error": "In our tests on 61 crystals, our DFT code and VASP agreed within 0.05 eV on a centre and 1 point on a share nine times in ten, but another choice of orbitals often changes a share by 10 to 60% of itself, and typically moves a centre by 0.1 eV, or by 0.3 for an early metal's d and 0.7 for a metal's p."}, "notes": ["Our DFT code projects the states on free atoms' orbitals, made orthogonal by Löwdin's method, and our own script averages over energy, so counts and shares are approximate.", "A shell's centre is the mean energy of the middle 80% of its filled states, over all its element's atoms, and its marks are the means around their 10% and 90% points. Its count includes its share of the bonds, so a formally empty shell has one too.", "Energies are from the valence-band top, and states are counted down to −17 eV. A shell may have gaps between its marks, so its centre is a mean and needn't be a level. Weight in a distant band can pull a mark far out, and the centre too.", "The shares of the highest filled and the lowest empty state are means over any states that are degenerate with them. Those within 0.3 eV can differ, since a flatter band nearby can outweigh that state.", "The rest of the states lies in shells that aren't named, such as most elements' outer s, or in no orbital, as between the atoms. Most metals' empty p shells aren't projected on, so their neighbours' counts and shares take in part of that weight.", "These states are calculated without spin–orbit coupling, which would split Br 4p and Pb 6p.", "The remaining notes are on the crystal's structure and ground state.", "The gap of a halide in r²SCAN+rVV10 is typically 25 to 35% too narrow, by our tests.", "With spin–orbit coupling a gap in r²SCAN+rVV10 is usually too narrow, so it needn't be nearer the real one than the gap without."], "structure": {"cell": {"a": 7.067, "b": 11.416, "c": 6.908, "beta": 106.78}, "sites": [["Pb", "2a", 0, 0, 0], ["Zr", "2d", 0, 0.5, 0.5], ["Br", "4i", 0.2485, 0, 0.7128], ["Br", "8j", 0.2079, 0.3346, 0.735]], "relaxed_in": "r²SCAN+rVV10", "starting_structure": "a calculated one from the Alexandria database"}, "values": {"filled_shells": {"Pb 6s": {"electrons_per_atom": 2.0, "centre_eV": -6.51, "lower_mark_eV": -7.9, "upper_mark_eV": -0.8}, "Pb 6p": {"electrons_per_atom": 1.3, "centre_eV": null, "lower_mark_eV": null, "upper_mark_eV": -1.4}, "Zr 4d": {"electrons_per_atom": 2.5, "centre_eV": null, "lower_mark_eV": null, "upper_mark_eV": -1.4}, "Br 4p": {"electrons_per_atom": 5.3, "centre_eV": -1.7, "lower_mark_eV": -3.2, "upper_mark_eV": -0.5}}, "shares_within_0.3_eV_of_the_valence_band_top_percent": {"Br 4p": 84, "Pb 6s": 13, "Zr 4d": 2, "Pb 6p": 1, "the rest": 1}, "shares_within_0.3_eV_of_the_conduction_band_bottom_percent": {"Zr 4d": 77, "Br 4p": 15, "Pb 6p": 4, "the rest": 3}, "shares_of_the_highest_filled_state_percent": {"Br 4p": 83, "Pb 6s": 16, "the rest": 1}, "shares_of_the_lowest_empty_state_percent": {"Zr 4d": 83, "Pb 6p": 8, "Br 4p": 7, "the rest": 2}}, "ground_state": {"method": "r²SCAN+rVV10", "program": "our DFT code", "energy_above_hull_meV_per_atom": 33, "magnetic_order": "none"}, "notes_on_the_results": {"notes": ["Part of Pb 6p lies far down, among the s bands, which pull its lower mark down to −14.0 eV, and can pull its centre too, which comes out at −4.18 eV, so neither is given as a value.", "Part of Zr 4d lies far down, among the s bands, which pull its lower mark down to −9.9 eV, and can pull its centre too, which comes out at −2.89 eV, so neither is given as a value."]}, "run_times": {"this_property": ["Our DFT code, r²SCAN+rVV10 single point with density of states (8 atoms, 100 k-points, 900-point k-mesh for the density of states): 39 s on 16 vCPUs (Intel Xeon)."]}}